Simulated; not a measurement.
{"material": "amorphous Al₀.₇Zr₀.₃O₁.₄₁N₀.₁₆ on GaN", "family": "amorphous insulators on GaN and silicon carbide", "design": {"channel": "GaN", "host": "Al", "guest": "Zr", "share": 0.3, "nitrogen": 0.1}, "what": "one cell of amorphous Al₀.₇Zr₀.₃O₁.₄₁N₀.₁₆", "formula": "Al31Zr13N7O62", "method": "Quenched from the melt with the learned potential PET-MAD, which also gave the vibrations, and relaxed with its cell in r²SCAN (our DFT code). The gap with vibrations is from one snapshot, so its difference from the gap at rest is noisy. A gap is at Γ. It passes over one filled level for every 20 anions, and up to as many empty ones that are spread over fewer than ten atoms. The optical permittivity is from r²SCAN in VASP.", "check_against_measurements": {"summary": "Barriers for holes were compared with 18 photoemission values from three groups, mostly of simple oxides on GaN. A change of insulator within one group's values was 0.63 eV off, against 1.03 eV for predicting no change, but among the metal oxides alone it was hardly better than predicting no change. Barriers for electrons failed the same check (1.6 eV off, no better than no change), and oxynitrides, the interface's own dipole and the other properties are unchecked.", "properties": {"barrier for holes": {"bar": "missed, with an error in a change of 0.63 eV, where 0.5 was allowed and predicting no change gives 1.03", "least_change_taken_as_resolved": "0.65 eV"}}, "failed": {"barrier for electrons": "an error in a change of 1.63 eV, against a bar of 0.50 and 1.60 for predicting no change"}}, "known_limit": "Against 12 measured cases on GaN and SiC, ten of this method's conduction edges were within about 0.8 eV, as often high as low. MgO's was about 3 eV too low, and that of an oxide of Al and Ti 1.5 eV too high. So a change in the barrier for electrons between insulators was no better than predicting none.", "caveats": ["By our own rule, a cell is partly crystallised if its cations' strongest Bragg peak is over half a perfect crystal's. Glassy ones have 0.15 to 0.4 of it, and some lie between.", "The hybrid's gaps of these glasses can miss those of real films by about 2 eV either way. Silica's is 9.9 eV against a measured 8.9 (Afanas'ev and Stesmans, 2000), and MgO's barriers on GaN are 2.3 eV for holes and 0.1 for electrons, against a measured 1.2 and 2.8 (Supardan and colleagues, 2019)."], "quench_ps": 14.1, "partly_crystallised": false, "density_g_cm3": 3.976, "optical_permittivity_zz": 3.62, "gap_ev": {"r2scan": 4.104, "hse06": 5.08, "dielectric_dependent_pbe0": 6.073, "dielectric_dependent_pbe0_with_vibrations": 6.001}, "cations": {"Al": {"anions_around": 4.548, "median_bond_angstrom": 1.828}, "Zr": {"anions_around": 6.692, "median_bond_angstrom": 2.159}}, "largest_force_left_ev_angstrom": 0.054, "structure_from_learned_potential": {"lattice_angstrom": [[10.943, 0.0, 0.0], [0.0, 10.943, 0.0], [0.0, 0.0, 10.943]], "sites_fractional": [["Zr", 0.7241, 0.5579, 0.4335], ["Al", 0.8356, 0.3511, 0.291], ["Al", 0.4481, 0.1598, 0.3344], ["Al", 0.1598, 0.1334, 0.9214], ["Al", 0.1855, 0.0966, 0.6781], ["O", 0.9073, 0.4738, 0.3702], ["O", 0.6875, 0.743, 0.6309], ["O", 0.2892, 0.0103, 0.5746], ["Al", 0.9398, 0.5005, 0.6086], ["O", 0.3014, 0.8642, 0.3853], ["O", 0.2898, 0.113, 0.0179], ["O", 0.0257, 0.0431, 0.959], ["Al", 0.9809, 0.1577, 0.354], ["O", 0.5832, 0.6549, 0.3627], ["O", 0.2284, 0.454, 0.9673], ["O", 0.5782, 0.2365, 0.2891], ["O", 0.9753, 0.5454, 0.0359], ["O", 0.8576, 0.3112, 0.1349], ["O", 0.1224, 0.2117, 0.7874], ["Al", 0.5749, 0.3786, 0.2209], ["O", 0.2154, 0.2305, 0.5791], ["Al", 0.137, 0.94, 0.49], ["Al", 0.0729, 0.405, 0.0288], ["Al", 0.3885, 0.033, 0.9066], ["O", 0.2551, 0.6184, 0.3013], ["O", 0.4014, 0.377, 0.6667], ["Zr", 0.3668, 0.4737, 0.8348], ["O", 0.4825, 0.3414, 0.8873], ["O", 0.53, 0.0923, 0.9799], ["Al", 0.3855, 0.908, 0.2549], ["O", 0.1443, 0.4439, 0.178], ["Zr", 0.1527, 0.659, 0.6963], ["Al", 0.2574, 0.3823, 0.6049], ["O", 0.448, 0.5821, 0.9922], ["O", 0.6243, 0.8785, 0.099], ["O", 0.9873, 0.1007, 0.2046], ["N", 0.758, 0.0171, 0.5476], ["Zr", 0.0987, 0.4902, 0.3558], ["O", 0.7349, 0.0776, 0.1837], ["Zr", 0.301, 0.5329, 0.1245], ["O", 0.0672, 0.2983, 0.3624], ["Al", 0.8463, 0.7299, 0.6632], ["O", 0.2448, 0.0281, 0.8166], ["Al", 0.7779, 0.3612, 0.9965], ["Al", 0.3426, 0.8287, 0.5394], ["N", 0.8508, 0.7298, 0.9707], ["O", 0.5575, 0.4647, 0.4976], ["O", 0.8066, 0.9678, 0.9656], ["N", 0.492, 0.8808, 0.6063], ["Al", 0.5754, 0.2094, 0.8601], ["Al", 0.886, 0.5799, 0.8976], ["O", 0.0738, 0.5586, 0.5341], ["O", 0.4515, 0.7756, 0.1978], ["O", 0.8769, 0.1528, 0.7285], ["O", 0.6303, 0.395, 0.0752], ["O", 0.6418, 0.2809, 0.6964], ["Al", 0.9789, 0.2727, 0.7805], ["Zr", 0.8727, 0.1221, 0.0548], ["O", 0.6293, 0.6624, 0.1013], ["O", 0.8642, 0.6928, 0.4994], ["O", 0.2404, 0.7009, 0.071], ["O", 0.1165, 0.0806, 0.4001], ["O", 0.7011, 0.44, 0.297], ["N", 0.9409, 0.61, 0.738], ["O", 0.2684, 0.4257, 0.4488], ["Zr", 0.9758, 0.867, 0.9232], ["O", 0.0511, 0.0173, 0.6138], ["O", 0.5473, 0.5437, 0.7467], ["Al", 0.9254, 0.6826, 0.1219], ["Al", 0.5952, 0.0372, 0.1121], ["Al", 0.608, 0.5366, 0.0038], ["N", 0.3009, 0.2029, 0.2934], ["O", 0.491, 0.028, 0.2419], ["O", 0.7443, 0.5023, 0.9181], ["O", 0.7785, 0.4561, 0.5798], ["O", 0.3879, 0.8698, 0.9598], ["O", 0.0444, 0.8533, 0.3805], ["Al", 0.6483, 0.8757, 0.5386], ["Al", 0.2013, 0.2253, 0.4206], ["Al", 0.5564, 0.4129, 0.6527], ["Zr", 0.5074, 0.7218, 0.7302], ["O", 0.1214, 0.7769, 0.8524], ["O", 0.4396, 0.4638, 0.2359], ["O", 0.0265, 0.8165, 0.1061], ["Zr", 0.7932, 0.2554, 0.5943], ["N", 0.3296, 0.6756, 0.7921], ["O", 0.7341, 0.2171, 0.9379], ["O", 0.1835, 0.802, 0.5822], ["O", 0.8089, 0.7272, 0.2505], ["O", 0.1023, 0.2423, 0.0415], ["O", 0.2003, 0.4767, 0.7202], ["Al", 0.4491, 0.0433, 0.6157], ["Al", 0.8923, 0.0073, 0.653], ["Al", 0.6356, 0.7605, 0.2419], ["Zr", 0.4185, 0.558, 0.4089], ["O", 0.4737, 0.101, 0.7662], ["O", 0.243, 0.9433, 0.1818], ["O", 0.5941, 0.774, 0.8884], ["O", 0.0214, 0.65, 0.2664], ["N", 0.8285, 0.2151, 0.3995], ["O", 0.5129, 0.1111, 0.4771], ["Al", 0.2682, 0.7653, 0.921], ["Al", 0.7207, 0.829, 0.9757], ["O", 0.8933, 0.8681, 0.7347], ["O", 0.3872, 0.6689, 0.5471], ["Al", 0.9274, 0.7459, 0.3633], ["Zr", 0.1856, 0.1241, 0.1729], ["Al", 0.5008, 0.7627, 0.0379], ["Zr", 0.1641, 0.7808, 0.2339], ["O", 0.9426, 0.3604, 0.909], ["Zr", 0.6864, 0.076, 0.3732], ["O", 0.6534, 0.8833, 0.3706], ["O", 0.9606, 0.3433, 0.6387]]}, "structure_after_r2scan": {"lattice_angstrom": [[10.898, -0.126, -0.034], [-0.126, 11.01, -0.026], [-0.034, -0.026, 10.835]], "sites_fractional": [["Zr", 0.7172, 0.5603, 0.4401], ["Al", 0.8372, 0.3527, 0.3009], ["Al", 0.4481, 0.1615, 0.3324], ["Al", 0.1597, 0.1356, 0.922], ["Al", 0.1864, 0.098, 0.6772], ["O", 0.908, 0.4693, 0.3992], ["O", 0.6868, 0.7406, 0.6238], ["O", 0.2883, 0.0093, 0.5731], ["Al", 0.9346, 0.4994, 0.5894], ["O", 0.3038, 0.8604, 0.3833], ["O", 0.2894, 0.1137, 0.0196], ["O", 0.0277, 0.042, 0.9602], ["Al", 0.9787, 0.1563, 0.3561], ["O", 0.5822, 0.6562, 0.3605], ["O", 0.2276, 0.4503, 0.9669], ["O", 0.579, 0.2403, 0.2892], ["O", 0.9769, 0.5462, 0.032], ["O", 0.8626, 0.3182, 0.1416], ["O", 0.1248, 0.2142, 0.7865], ["Al", 0.5759, 0.3823, 0.2229], ["O", 0.2182, 0.2292, 0.5777], ["Al", 0.1366, 0.9419, 0.4903], ["Al", 0.0697, 0.4022, 0.0297], ["Al", 0.3856, 0.0333, 0.9071], ["O", 0.2553, 0.6163, 0.3021], ["O", 0.4079, 0.3787, 0.6666], ["Zr", 0.3687, 0.4714, 0.8348], ["O", 0.4816, 0.3417, 0.8929], ["O", 0.528, 0.0936, 0.9807], ["Al", 0.3879, 0.9064, 0.2529], ["O", 0.1416, 0.4448, 0.178], ["Zr", 0.1515, 0.6548, 0.693], ["Al", 0.263, 0.3799, 0.6053], ["O", 0.4493, 0.5818, 0.9924], ["O", 0.6249, 0.8807, 0.1001], ["O", 0.9832, 0.0971, 0.2059], ["N", 0.7561, 0.0199, 0.5498], ["Zr", 0.1005, 0.4888, 0.3573], ["O", 0.7354, 0.0819, 0.1837], ["Zr", 0.301, 0.5313, 0.1225], ["O", 0.0647, 0.2981, 0.3605], ["Al", 0.8462, 0.728, 0.6625], ["O", 0.2411, 0.0293, 0.8165], ["Al", 0.7796, 0.3628, 0.001], ["Al", 0.3405, 0.8289, 0.5399], ["N", 0.8521, 0.7286, 0.9651], ["O", 0.5507, 0.4691, 0.4966], ["O", 0.8094, 0.9654, 0.9694], ["N", 0.492, 0.8822, 0.6071], ["Al", 0.5727, 0.2115, 0.8616], ["Al", 0.8883, 0.5797, 0.8919], ["O", 0.0808, 0.5613, 0.5328], ["O", 0.4524, 0.7746, 0.1966], ["O", 0.8796, 0.1522, 0.7319], ["O", 0.6337, 0.401, 0.0779], ["O", 0.6381, 0.279, 0.7024], ["Al", 0.9829, 0.2767, 0.7776], ["Zr", 0.8751, 0.1237, 0.0529], ["O", 0.6335, 0.6683, 0.094], ["O", 0.8664, 0.6879, 0.4991], ["O", 0.241, 0.6978, 0.0706], ["O", 0.117, 0.0823, 0.398], ["O", 0.7056, 0.4439, 0.3002], ["N", 0.9408, 0.6062, 0.7298], ["O", 0.2665, 0.4198, 0.4466], ["Zr", 0.9784, 0.8666, 0.9214], ["O", 0.0502, 0.0181, 0.6131], ["O", 0.55, 0.5464, 0.7513], ["Al", 0.9259, 0.6812, 0.118], ["Al", 0.5969, 0.0377, 0.11], ["Al", 0.6104, 0.5378, 0.9995], ["N", 0.301, 0.2034, 0.2897], ["O", 0.4929, 0.0291, 0.2419], ["O", 0.7471, 0.4994, 0.9154], ["O", 0.7614, 0.4526, 0.5873], ["O", 0.3859, 0.8709, 0.9603], ["O", 0.0453, 0.8527, 0.3791], ["Al", 0.6482, 0.8771, 0.539], ["Al", 0.2027, 0.232, 0.4174], ["Al", 0.5671, 0.4177, 0.6536], ["Zr", 0.5047, 0.722, 0.7285], ["O", 0.1201, 0.7737, 0.8518], ["O", 0.4405, 0.4652, 0.2356], ["O", 0.0295, 0.8136, 0.1052], ["Zr", 0.7885, 0.2486, 0.5995], ["N", 0.3288, 0.6743, 0.7927], ["O", 0.7327, 0.2181, 0.9427], ["O", 0.1815, 0.8026, 0.5827], ["O", 0.8101, 0.7294, 0.2474], ["O", 0.0998, 0.2402, 0.0439], ["O", 0.2033, 0.4733, 0.7186], ["Al", 0.449, 0.0434, 0.6149], ["Al", 0.892, 0.0077, 0.6546], ["Al", 0.637, 0.7631, 0.2405], ["Zr", 0.4169, 0.5626, 0.4066], ["O", 0.4699, 0.1019, 0.7663], ["O", 0.2441, 0.9404, 0.1812], ["O", 0.5927, 0.779, 0.886], ["O", 0.0187, 0.6455, 0.2672], ["N", 0.827, 0.2141, 0.4038], ["O", 0.5132, 0.1121, 0.4764], ["Al", 0.2665, 0.7637, 0.9207], ["Al", 0.7221, 0.8253, 0.9792], ["O", 0.8923, 0.8676, 0.7328], ["O", 0.3849, 0.6707, 0.5478], ["Al", 0.9279, 0.744, 0.362], ["Zr", 0.1827, 0.1181, 0.1745], ["Al", 0.4999, 0.7636, 0.0352], ["Zr", 0.1652, 0.7773, 0.2337], ["O", 0.9436, 0.3562, 0.9106], ["Zr", 0.684, 0.0764, 0.3717], ["O", 0.654, 0.8836, 0.3699], ["O", 0.9543, 0.3456, 0.6357]]}, "run_times": ["r²SCAN and HSE06 on the channel's crystal in our DFT code (4 atoms): 11 s on 16 vCPUs (Intel Xeon).", "melt, quench and vibrations of the glass with PET-MAD, 6 runs (113 atoms): 2,261 to 6,283 s each on 4 vCPUs (AMD EPYC).", "r²SCAN relaxation of the glass in our DFT code, 6 runs (113 atoms): 131 to 214 s each on 16 vCPUs (AMD EPYC, Intel Xeon).", "levels of the glass in our DFT code, once with HSE06 and twice with dielectric-dependent PBE0, 6 runs (113 atoms): 205 to 274 s each on 16 vCPUs (Intel Xeon).", "melt and quench of the insulator on the channel with PET-MAD, 10 runs (295 atoms): 807 to 1,757 s each on 16 vCPUs (AMD EPYC, Intel Xeon).", "r²SCAN relaxation of the stack in our DFT code, 10 runs (385 atoms): 275 to 1,203 s each on 16 vCPUs (AMD EPYC, Intel Xeon)."]}